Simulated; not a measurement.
{"formula": "YMg4Pd2", "space_group": "P4_2/mnm", "property": "electric field gradients and quadrupole couplings", "method": {"name": "r²SCAN", "program": "our DFT code", "known_error": "In our tests on 74 crystals, 83 quadrupole couplings of various elements lay typically 10% from the measured ones, and within 25% four times in five, though small ones can be far off."}, "notes": ["The gradients are for atoms at rest. Vzz is the tensor's principal value of largest size. A coupling is the size of eQVzz/h, for the isotope's tabulated quadrupole moment Q (Stone, IAEA, INDC(NDS)-0833, 2021).", "The gradient at Pd is what is left of large parts that cancel. In our repeats of gradients over 0.3 × 10²¹ V/m² that passed our other checks, our DFT code's and VASP's sizes differed by over a quarter at 3 of 36 sites of Pd and 12 of 55 of Pt."], "caution": "Some of these results are doubtful; see the notes after them.", "structure": {"cell": {"a": 8.702, "c": 3.824}, "sites": [["Y", "2a", 0, 0, 0], ["Mg", "8i", 0.1692, 0.593, 0], ["Pd", "4f", 0.3149, 0.3149, 0]], "relaxed_in": "r²SCAN", "starting_structure": "a calculated one from the Alexandria database"}, "values": {"sites": {"Y": {"Vzz_1e21_V_per_m2": 8.99, "asymmetry": 0.08}, "Mg": {"Vzz_1e21_V_per_m2": -1.23, "asymmetry": 0.47, "Vzz_axis": "at right angles to c", "isotope": "25Mg", "quadrupole_coupling_size_MHz": 5.94, "highest_NQR_line_MHz": 1.71}, "Pd": {"Vzz_1e21_V_per_m2": -4.2, "asymmetry": 0.19, "isotope": "105Pd", "quadrupole_coupling_size_MHz": 67.0, "highest_NQR_line_MHz": 20.0}}}, "ground_state": {"method": "r²SCAN", "program": "our DFT code", "energy_above_hull_meV_per_atom": 47, "magnetic_order": "none"}, "notes_on_the_results": {"notes": ["At Y and Pd, a coarser mesh of k-points may change the gradient by up to a quarter, or by 0.04 × 10²¹ V/m² where it is small."]}, "run_times": {"this_property": ["Our DFT code, r²SCAN single point with electric field gradients (14 atoms, 648 k-points): 17 s on 16 vCPUs (Intel Xeon).", "Our DFT code, r²SCAN single point with electric field gradients (14 atoms, 288 k-points): 22 s on 4 vCPUs (Intel Xeon).", "Together these used 6.0 vCPU-minutes."]}}